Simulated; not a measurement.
{"formula": "Sb2Te2Se", "space_group": "R-3m", "property": "self-trapping of a carrier as a small polaron", "of": {"carrier": "hole"}, "method": {"name": "r²SCAN+rVV10 supercell at one k-point, searched from several distortions in PBEsol, with the carrier's self-interaction avoided by taking its energy from an orbital of the distorted, neutral cell and its forces from a run with a twentieth of it", "program": "VASP 6.6.1, with our DFT code for the permittivities", "known_error": "In 34 cases in oxides and halides, of which only three were free holes, it agreed with measurement on whether a carrier traps itself."}, "notes": ["A starting distortion around a single atom was calculated for Te, Sb and Se.", "The values leave out spin–orbit coupling.", "The remaining notes are on the crystal's structure and ground state.", "The ground state's two gaps alone don't show whether spin–orbit coupling has inverted the bands.", "Without spin–orbit coupling, a narrow gap in r²SCAN+rVV10 of a compound of Sb, Te, Hg or Tl can be too wide as well as too narrow.", "With spin–orbit coupling a gap in r²SCAN+rVV10 is usually too narrow, unless the bands are inverted, so it needn't be nearer the real one than the gap without."], "caution": "The crystal's structure or ground state is in some doubt; see the notes after the results.", "structure": {"cell": {"a": 4.199, "c": 30.499}, "sites": [["Sb", "6c", 0, 0, 0.3919], ["Te", "6c", 0, 0, 0.218], ["Se", "3a", 0, 0, 0]], "relaxed_in": "r²SCAN+rVV10", "starting_structure": "a measured one from the Crystallography Open Database"}, "values": {"trapping_energy_eV": 0.0}, "ground_state": {"method": "r²SCAN+rVV10", "program": "our DFT code", "energy_above_hull_meV_per_atom": 0, "magnetic_order": "none"}, "notes_on_the_results": {"notes": ["The supercell has 50 atoms, and its images lie 11.1 Å apart. In that cell, at one mean-value k-point, away from Γ, VASP relaxed six starting distortions with PBEsol, in which none bound the hole, and then the likeliest of them with r²SCAN+rVV10. In r²SCAN+rVV10, at that k-point, the undistorted cell's highest filled orbital is 54% on Te, 28% on Sb and 18% on Se, counting only what lies within spheres about the atoms.", "No self-trapped hole was found. From the likeliest starting structure it spread too far to count as localised in both functionals, even when the forces that it exerts on the atoms were artificially increased. So the trapping energy is given as 0. A large polaron, wider than the cell, isn't ruled out.", "The remaining notes are on the crystal's structure and ground state.", "Learned potentials relaxed some other structures of this formula and put them higher, and DFT didn't calculate them, so one may still be lower."]}, "run_times": {"this_property": ["Our DFT code, r²SCAN single point, 2 runs (5 atoms): 6 s (100 k-points) and 8 s (338 k-points) on 4 vCPUs (AMD EPYC).", "Our DFT code, r²SCAN single point with band energies, 3 runs (5 atoms, 169 k-points): from 4 s (bands at 3 k-points) to 10 s (bands at 88 k-points) on 4 vCPUs (AMD EPYC), summing to 19 s.", "Our DFT code, r²SCAN DFPT permittivity and Born charges with their ground state (5 atoms, 64 k-points): 3.5 min on 4 vCPUs (AMD EPYC).", "Our DFT code, r²SCAN DFPT Γ-point phonons with their ground state (5 atoms, 64 k-points): 4.2 min on 4 vCPUs (AMD EPYC)."]}}